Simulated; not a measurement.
{"formula": "Pd5Au6Sn", "space_group": "Immm", "property": "plasma frequency and Fermi velocity", "method": {"name": "r²SCAN", "program": "The DFT code and BoltzTraP2 26.3.1", "known_error": "In our tests on 28 metals, its plasma frequencies missed the measured ones by 13% in the median and were mostly too high, most of all in the magnets Fe and FeSn, at 1.7 and 2.6 times the measured."}, "notes": ["BoltzTraP2 interpolated the bands from 1272 irreducible k-points. The sums over the Fermi surface are at 300 K, without spin–orbit coupling. The plasma frequency is Drude's, unscreened. All electrons are taken to have one mean free path λ, which isn't calculated. Correlations that make electrons heavier are left out."], "structure": {"cell": {"a": 4.107, "b": 8.182, "c": 11.899}, "sites": [["Pd", "2a", 0, 0, 0], ["Pd", "4i", 0, 0, 0.349], ["Pd", "4j", 0.5, 0, 0.1755], ["Au", "4h", 0, 0.2712, 0.5], ["Au", "8l", 0, 0.2404, 0.1692], ["Sn", "2d", 0.5, 0, 0.5]], "relaxed_in": "r²SCAN", "starting_structure": "a calculated one from the Alexandria database"}, "values": {"plasma_frequency_eV": 5.22, "rms_fermi_velocity_1e5_m_per_s": 7.01, "resistivity_times_mean_free_path_1e-16_ohm_m2": 13.6, "lowest_plasma_frequency_eV": 5.15, "highest_plasma_frequency_eV": 5.34, "resistivity_times_mean_free_path_along_best_axis_1e-16_ohm_m2": 13.3, "resistivity_times_mean_free_path_along_worst_axis_1e-16_ohm_m2": 14.2}, "ground_state": {"method": "r²SCAN", "program": "dft", "energy_above_hull_meV_per_atom": 60, "magnetic_order": "none"}, "notes_on_the_results": {"notes": ["The plasma frequency is 5.34 eV along b, 5.18 along c and 5.15 along a, with a root mean square of 5.22. On their own k-mesh, these sums have 0.35 states per eV and atom at the Fermi level.", "The resistivity times λ is 13.3 × 10⁻¹⁶ Ω m² along b, 13.4 along c and 14.2 along a, with a harmonic mean of 13.6."]}, "run_times": {"this_property": ["r²SCAN single point with band energies, 8 runs (12 atoms, 288 k-points): from 16 s (bands at 76 k-points) to 64 s (bands at 320 k-points) on 16 vCPUs, summing to 5.2 min.", "BoltzTraP2, band interpolation and Boltzmann transport, 4 runs (12 atoms, 6 bands): from 7 s (76 irreducible k-points) to 17 s (1,272 irreducible k-points) on 4 vCPUs, summing to 45 s.", "Together these used 86 vCPU-minutes."]}}